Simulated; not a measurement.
{"formula": "Cs2RbCo(CN)6", "space_group": "P2_1/c", "property": "elastic stiffness", "method": {"name": "r²SCAN, from the stresses under strains of about 1% with the atoms relaxed, at 0 K", "program": "dft", "known_error": "In our tests of r²SCAN on semiconductors and insulators without moments, the bulk modulus was typically 6% from the measured one (167 crystals), and the shear modulus 4%, mostly too high (57)."}, "notes": ["The constants are the independent ones, in Voigt's notation, with x along a and y in the plane of a and b.", "The first three moduli are a polycrystal's, as Hill's means of Reuss's and Voigt's bounds, and they give the sound speeds and the Debye temperature. The hydrostatic bulk modulus is a single crystal's, in the limit of zero pressure. The minimum conductivity is Cahill's estimate of what vibrations alone would carry in the same solid fully disordered, at high temperature, and isn't the crystal's.", "An elastically stable crystal can still have unstable vibrations.", "The remaining notes are on the crystal's structure and ground state.", "The gap in r²SCAN is typically 20 to 30% too narrow, by our tests.", "r²SCAN puts the magnetic metals Cr, Fe and Co too low in energy beside many of their compounds, so this crystal's energy above the hull may be too high."], "structure": {"cell": {"a": 7.75, "b": 8.274, "c": 13.471, "beta": 124.13}, "sites": [["Cs", "4e", 0.2209, 0.0738, 0.7466], ["Rb", "2a", 0, 0, 0], ["Co", "2d", 0.5, 0, 0.5], ["C", "4e", 0.2681, 0.1208, 0.4657], ["C", "4e", 0.3377, 0.6888, 0.9532], ["C", "4e", 0.4233, 0.0296, 0.3424], ["N", "4e", 0.121, 0.1935, 0.442], ["N", "4e", 0.2343, 0.6957, 0.4234], ["N", "4e", 0.377, 0.0516, 0.245]], "relaxed_in": "r²SCAN", "starting_structure": "a calculated one from the Open Quantum Materials Database"}, "values": {"bulk_modulus_GPa": 15.7, "shear_modulus_GPa": 5.1, "young_modulus_GPa": 13.8, "poisson_ratio": 0.35, "elastically_stable": true, "elastic_constants_GPa": {"C11": 20.0, "C12": 15.8, "C13": 10.4, "C22": 28.9, "C23": 10.3, "C33": 23.3, "C44": 5.1, "C55": 3.4, "C66": 7.2, "C15": 0.3, "C25": -0.5, "C35": 2.2, "C46": -1.2}, "density_g_per_cm3": 2.63, "hydrostatic_bulk_modulus_GPa": 15.2, "bulk_modulus_bounds_GPa": [15.2, 16.1], "shear_modulus_bounds_GPa": [4.7, 5.5], "universal_anisotropy_index": 0.98, "bulk_over_shear_modulus": 3.08, "young_moduli_along_x_y_z_GPa": [10.2, 15.9, 16.3], "linear_compressibilities_along_x_y_z_per_TPa": [29.1, 8.35, 28.1], "longitudinal_sound_speed_km_per_s": 2.92, "transverse_sound_speed_km_per_s": 1.39, "mean_sound_speed_km_per_s": 1.56, "debye_temperature_K": 165, "minimum_lattice_thermal_conductivity_W_per_m_K": 0.4}, "ground_state": {"method": "r²SCAN", "program": "dft", "energy_above_hull_meV_per_atom": 26, "magnetic_order": "none"}, "run_times": {"this_property": ["r²SCAN relaxation in a fixed cell for the elastic constants, 9 runs (32 atoms, 36 k-points): from 13 s (1 step) to 38 s (5 steps) on 16 vCPUs (AMD EPYC), summing to 4.3 min."]}}